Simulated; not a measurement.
{"formula": "C6H12CuN6O10", "space_group": "P-1", "property": "Bader charges", "method": {"name": "r²SCAN+U+rVV10 (U = 3 eV on Cu), with Bader's analysis of the density", "program": "our DFT code", "known_error": "In our tests on over 100 crystals, our DFT code's and VASP's mean charges of an element differed by 0.01 e in the median, and by about 0.3 e at most, in perchlorates, where our DFT code's match a calculation with all the electrons."}, "notes": ["Sites are numbered by element in the order of the structure's list, and are given only where an element's atoms differ by 0.05 e or more.", "A Bader charge is not an oxidation state: in a salt it's usually smaller, and in an alloy it also counts how the atoms share the space.", "Our own script averages the atoms' charges, and gives any maximum of the density on a bond between two like atoms of a non-metal or metalloid to those atoms.", "The remaining notes are on the crystal's structure and ground state.", "In our tests on ten oxides and oxychlorides of divalent Cu, the gap in r²SCAN with a U missed measured ones by 0.4 eV on average, and was from 1.0 too narrow to 0.4 too wide.", "r²SCAN+U+rVV10 can choose the wrong magnetic order, or give one to a crystal that really has none."], "caution": "The crystal's structure or ground state is in some doubt; see the notes after the results.", "values": {"mean_charges_e": {"Cu": 1.32, "C": 1.03, "O": -0.84, "N": -0.59, "H": 0.37}, "charges_of_unlike_sites_e": {"C1": 1.57, "C2": -0.02, "C3": 1.54, "O1": -1.23, "O2": -1.24, "O3": -0.61, "O4": -0.61, "O5": -0.52, "N1": -1.31, "N2": 0.87, "N3": -1.32, "H1": 0.09, "H2": 0.51, "H3": 0.49, "H4": 0.12, "H5": 0.49, "H6": 0.52}, "mean_basin_volumes_Å3": {"Cu": 9.0, "C": 6.1, "O": 14.8, "N": 12.7, "H": 3.5}}, "structure": {"cell": {"a": 6.771, "b": 6.957, "c": 7.395, "alpha": 89.82, "beta": 69.46, "gamma": 73.59}, "sites": [["Cu", "1a", 0, 0, 0], ["C", "2i", 0.0579, 0.6545, 0.2066], ["C", "2i", 0.1266, 0.7717, 0.3323], ["C", "2i", 0.2839, 0.8802, 0.2139], ["O", "2i", 0.0378, 0.2569, 0.9021], ["O", "2i", 0.2413, 0.9872, 0.0857], ["O", "2i", 0.2554, 0.8255, 0.6969], ["O", "2i", 0.3946, 0.3318, 0.4519], ["O", "2i", 0.4282, 0.5916, 0.8317], ["N", "2i", 0.0903, 0.4613, 0.2236], ["N", "2i", 0.4286, 0.6934, 0.6949], ["N", "2i", 0.4625, 0.8685, 0.2499], ["H", "2i", 0.0266, 0.1132, 0.5794], ["H", "2i", 0.0537, 0.3772, 0.1346], ["H", "2i", 0.1824, 0.3947, 0.3024], ["H", "2i", 0.1949, 0.6771, 0.4262], ["H", "2i", 0.4278, 0.0671, 0.8393], ["H", "2i", 0.503, 0.7876, 0.3541]], "relaxed_in": "r²SCAN+U+rVV10 (U = 3 eV on Cu)", "starting_structure": "a measured one from the Crystallography Open Database"}, "ground_state": {"method": "r²SCAN+U+rVV10", "program": "our DFT code", "energy_above_hull_meV_per_atom": 308, "magnetic_order": "ferromagnetic", "kind_of_order_is_decided_in_this_method": false}, "notes_on_the_results": {"notes": ["The remaining notes are on the crystal's structure and ground state.", "The lowest calculated mixture of competing phases rests on the fitted energy of Cu, with which that metal's compounds are usually off by 0.1 eV for each of its atoms, and seldom by over 0.3. Alloys and other metal-rich compounds of Cu are left out in r²SCAN+U+rVV10, and one of them might lower the mixture.", "The magnetic order is undecided, since the lowest states are too close to rank with confidence."]}, "run_times": {"this_property": ["Our DFT code, r²SCAN+U+rVV10 single point with Bader charges (35 atoms, 150 k-points, spin-polarised): 1.7 min on 16 vCPUs (Intel Xeon)."]}}